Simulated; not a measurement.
{"formula": "Ba2BiSbSe5", "space_group": "Cmc2_1", "property": "electric field gradients and quadrupole couplings", "method": {"name": "r²SCAN+rVV10", "program": "dft", "known_error": "These runs use's own PAW data, which differ from the ground state's."}, "notes": ["Spin–orbit coupling is left out, which can move the gradients at and beside Bi and Sb. In our tests it moved some heavy elements' by next to nothing, and Bi's in Bi₂Se₃ by over half."], "caution": "Some of these results are doubtful; see the notes after them.", "structure": {"cell": {"a": 4.45, "b": 18.702, "c": 13.421}, "sites": [["Ba", "4a", 0, 0.105, 0], ["Ba", "4a", 0, 0.1347, 0.3717], ["Bi", "4a", 0, 0.2168, 0.6554], ["Sb", "4a", 0, 0.4586, 0.229], ["Se", "4a", 0, 0.0612, 0.6101], ["Se", "4a", 0, 0.2768, 0.014], ["Se", "4a", 0, 0.3252, 0.3067], ["Se", "4a", 0, 0.3669, 0.6845], ["Se", "4a", 0, 0.4914, 0.9186]], "relaxed_in": "r²SCAN+rVV10", "starting_structure": "a calculated one from the Alexandria database"}, "values": {"sites": {"Ba1": {"Vzz_1e21_V_per_m2": -8.21, "asymmetry": 0.54, "isotope": "137Ba", "quadrupole_coupling_size_MHz": 46.9, "highest_NQR_line_MHz": 24.6}, "Ba2": {"Vzz_1e21_V_per_m2": 5.15, "asymmetry": 0.8, "isotope": "137Ba", "quadrupole_coupling_size_MHz": 29.4, "highest_NQR_line_MHz": 16.2}, "Bi": {"Vzz_1e21_V_per_m2": -17.3, "asymmetry": 0.19, "Vzz_axis": "towards a neighbouring Se", "isotope": "209Bi", "quadrupole_coupling_size_MHz": 176, "highest_NQR_line_MHz": 29.3}, "Sb": {"Vzz_1e21_V_per_m2": -8.22, "asymmetry": 0.08, "isotope": "121Sb", "quadrupole_coupling_size_MHz": 108, "highest_NQR_line_MHz": 32.3}, "Se1": {"Vzz_1e21_V_per_m2": -9.67, "asymmetry": 0.63}, "Se2": {"Vzz_1e21_V_per_m2": -22.9, "asymmetry": 0.55}, "Se3": {"Vzz_1e21_V_per_m2": 16.5, "asymmetry": 0.13}, "Se4": {"Vzz_1e21_V_per_m2": 22.4, "asymmetry": 0.1}, "Se5": {"Vzz_1e21_V_per_m2": 18.7, "asymmetry": 0.49}}}, "ground_state": {"method": "r²SCAN+rVV10", "program": "dft", "energy_above_hull_meV_per_atom": 49, "magnetic_order": "none"}, "notes_on_the_results": {"notes": ["The gradients are for atoms at rest. Vzz is the tensor's principal value of largest size. A coupling is the size of eQVzz/h, for the isotope's tabulated quadrupole moment Q (Stone, IAEA, INDC(NDS)-0833, 2021, and for Bi arXiv:2503.19488). A site's number counts its element's sites in the structure's order.", "By Löwdin's projections in the DFT code, Bi's p orbital along the axis of Vzz holds 0.77 electrons, and the two across it 0.75 each on average. These counts move charge from anions to cations, so they compare only between sites with like neighbours, and to about 0.03 electron. In our tests an imbalance of under 0.2 electron followed the gradient poorly.", "At Ba1, Ba2, Sb, Se1, Se2, Se3, Se4 and Se5, a coarser mesh of k-points may change the gradient by up to a quarter, or by 0.04 × 10²¹ V/m² where it is small.", "Where the asymmetry is near 1, Vzz's sign and axis say little.", "The remaining notes are on the crystal's structure and ground state.", "The ground state's bands, in r²SCAN+rVV10, touch or overlap only slightly, and that functional can close a real gap.", "Spin–orbit coupling takes the ground state's density of states at the Fermi level from 0.02 to 0.10 per eV per atom."]}, "run_times": {"this_property": ["r²SCAN+rVV10 single point with electric field gradients (18 atoms, 432 k-points): 2.2 min on 16 vCPUs (Intel Xeon).", "r²SCAN+rVV10 single point with electric field gradients on a coarser k-mesh as a check (18 atoms, 180 k-points): 2.0 min on 4 vCPUs (Intel Xeon).", "r²SCAN+rVV10 single point (18 atoms, 180 k-points): 65 s on 16 vCPUs (AMD EPYC).", "Together these used 60 vCPU-minutes."]}}